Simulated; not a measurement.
{"material": "amorphous Hf₅₉Al₃₀Ti₁₁ oxide", "nominal_atomic_percent": {"Al": 10.53, "Hf": 20.7, "O": 64.91, "Ti": 3.86}, "how_its_cells_were_made": "The learned potential PET-MAD-S 1.6 cooled 6 melts of about 99 atoms (starting temperature 3900 to 4400 K) at 85 to 98 K/ps, with its pressure corrected to DFT's, to 45% of their starting temperature, and then to 300 K in a few ps. VASP, in r²SCAN+rVV10 without spin, then relaxed each glass's atoms and volume at 0 K. Springs kept the hot anions from pairing. So fast a quench leaves more disorder than a real glass has, and the composition may really crystallise or unmix.", "cell": "Number 3 of 6. One cell's values scatter about the glass's.", "atoms_in_the_cell": {"Al": 10, "Hf": 20, "O": 63, "Ti": 4}, "structure": {"method": "A learned potential's quench, last relaxed in r²SCAN+rVV10 by our DFT code.", "cubic_cell_side_angstrom": 10.507, "positions_angstrom": {"Al": [[7.57, 7.5, 9.15], [9.16, 5.06, 8.07], [2.43, 4.63, 4.3], [8.75, 8.76, 0.93], [10.46, 2.95, 9.33], [3.68, 0.84, 1.43], [4.68, 2.9, 3.76], [5.31, 5.53, 2.7], [1.91, 1.42, 4.18], [6.15, 2.78, 1.14]], "Hf": [[0.9, 2.69, 6.57], [1.93, 9.47, 9.64], [0.38, 6.6, 2.93], [6.53, 5.27, 5.85], [2.91, 5.94, 10.5], [1.71, 6.33, 6.72], [0.77, 9.77, 2.49], [5.99, 10.32, 2.91], [6.34, 2.06, 6.56], [9.27, 7.44, 6.25], [3.47, 2.25, 9.21], [6.95, 9.49, 6.12], [7.52, 7.53, 3.44], [8.87, 1.48, 0.93], [4.35, 7.6, 8.15], [3.44, 7.62, 4.19], [9.36, 0.75, 4.7], [8.11, 5.19, 0.53], [9.03, 10.49, 8.36], [5.27, 7.95, 0.83]], "O": [[0.14, 2.61, 0.69], [6.05, 8.3, 9.5], [6.69, 5.7, 3.9], [7.09, 8.83, 1.71], [1.94, 4.39, 6.1], [2.96, 2.92, 4.11], [0.36, 2.29, 4.63], [8.61, 10.12, 10.36], [2.71, 9.57, 7.64], [5.35, 8.13, 3.46], [0.78, 8.12, 6.12], [4.04, 6.48, 1.69], [5.58, 0.42, 5.34], [4.88, 6.23, 9.8], [7.66, 5.73, 8.96], [10.31, 0.92, 6.81], [5.59, 3.4, 5.18], [6.64, 6.34, 1.58], [0.33, 9.54, 8.32], [9.57, 5.35, 1.92], [4.03, 5.5, 4.06], [2.75, 0.59, 10.32], [9.18, 1.74, 9.35], [10.36, 6.33, 7.62], [8.38, 5.49, 6.46], [6.67, 3.78, 7.47], [2.17, 0.76, 2.5], [3.41, 8.21, 10.11], [1.29, 4.56, 2.87], [4.58, 9.77, 1.49], [8.17, 8.43, 7.84], [9.1, 9.57, 5.98], [7.27, 0.48, 7.53], [7.92, 1.87, 5.33], [5.18, 9.11, 7.06], [2.32, 1.09, 6.01], [9.63, 8.31, 2.4], [2.54, 6.49, 8.53], [9.79, 4.58, 9.83], [7.57, 9.72, 4.09], [9.61, 0.59, 2.6], [1.2, 6.32, 0.93], [6.36, 4.03, 10.35], [6.89, 1.13, 1.64], [9.36, 6.87, 4.32], [4.1, 4.02, 8.64], [2.27, 4.07, 0.17], [0.6, 9.48, 0.56], [5.55, 6.17, 7.34], [9.97, 3.55, 7.59], [3.35, 9.52, 4.91], [4.6, 2.07, 0.42], [3.46, 7.22, 6.22], [1.53, 2.4, 8.57], [8.01, 3.25, 1.31], [0.77, 10.29, 4.54], [8.64, 7.31, 0.01], [5.35, 3.79, 2.39], [7.17, 7.55, 5.53], [4.51, 1.45, 7.63], [1.87, 8.15, 2.92], [4.65, 1.31, 3.0], [1.67, 6.3, 4.55]], "Ti": [[5.71, 4.79, 8.83], [1.08, 9.9, 6.52], [3.97, 10.44, 6.35], [0.67, 4.34, 1.17]]}}, "density": {"method": "The volume that VASP's r²SCAN+rVV10 gave after the learned potential's quench.", "known_error": "It was 4% from the measured density (root mean square) in 45 oxide glasses and dense films.", "g_per_cm3": 7.21}, "thermal_conductivity": {"method": "Calculated by the harmonic theory of Allen and Feldman, in r²SCAN+rVV10 without spin, by our plane-wave PAW DFT code. That relaxed the cell's atoms again at its volume, to 0.003 eV/Å, and found its force constants by perturbation theory, at 500 eV and Γ. They were interpolated to 4×4×4 wavevectors, with the long-ranged forces of the Born charges. A mode's diffusivity sums its couplings to the others by the heat flux, and we gave that sum's delta function a Gaussian's standard deviation of 1.3 meV, which is four spacings of the lower half of the modes. The modes have Bose–Einstein statistics, and the structure is frozen at every temperature. Anharmonicity, the long free paths of sound waves, any electrons' heat and a film's interfaces are left out.", "known_error": "It usually reads low, and it failed its check on films. For about 55 bulk oxide glasses at room temperature, it gave a median 0.8 of the measured value, and 0.65 to 1.1 for eight in ten. About a quarter of those were measured as diffusivities, which we multiplied by our own heat capacities. For 19 oxide and nitride films the median was 0.8 too, but that range was 0.5 to 1.6, and it predicted the changes between one laboratory's films no better than assuming none. In–Zn and In–Ga–Zn oxides read 0.45 to 0.75, and no oxide of Hf or Zr could be checked. Other temperatures are nearly unchecked, and the cold values can be much lower still, as Si₃N₄'s was at 100 K.", "at_300_k_w_per_m_k": 0.812, "along_x_y_and_z_at_300_k_w_per_m_k": [0.812, 0.795, 0.828], "by_temperature_w_per_m_k": {"100 K": 0.342, "150 K": 0.505, "200 K": 0.637, "250 K": 0.738, "300 K": 0.812, "400 K": 0.907, "500 K": 0.962, "600 K": 0.995}}, "dielectric_response": {"method": "Perturbation theory in r²SCAN+rVV10 by our DFT code, on a shifted 2×2×2 mesh, with the ions' part from the harmonic modes at Γ. One soft mode can dominate that part in a cell.", "known_error": "These weren't themselves checked against measurements. In 356 oxide cells both constants were a median 2% above those of a method in VASP, whose static constant erred by about 25% against measured oxides. That one was 1.6 to 1.8 times too high for five of nine films with much La or Zr, and only 0.4 to 0.6 of the four highest measured constants, those of Nb₂O₅, SrTa₂O₆, LaLuO₃ and a bismuth borate.", "electronic_dielectric_constant": 4.03, "static_dielectric_constant": 16.4, "mean_born_charges_e": {"Al": 3.04, "Hf": 4.91, "O": -2.34, "Ti": 4.71}}, "run_times": ["r²SCAN+rVV10 relaxation, perturbation theory with a field and Allen–Feldman sums in our DFT code (97 atoms): 651 s on 16 vCPUs (AMD EPYC)."]}